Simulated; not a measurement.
{"formula": "PdGa", "space_group": "P2_13", "property": "the elastic constants, and the bulk, shear and Young's moduli, in a hybrid", "method": {"name": "small strains in a hybrid, starting from the crystal as relaxed in B3LYP", "program": "dft", "run_in": "B3LYP", "as_run": ["The DFT code strained the relaxed crystal in B3LYP. Its stresses are corrected for a coarse k-mesh by runs of r²SCAN. r²SCAN has next to no gap there, so that correction is rough. With unscreened exchange a metal's shear constants may be further off."], "in_general": "The crystal is strained slightly along each independent direction, in the hybrid that relaxed it and its own magnetic order. Each cell's atoms are relaxed on a coarse k-mesh, and r²SCAN's change of stress on a fine one corrects for that, except in a magnetic or correlated insulator, or where a strain nearly closes r²SCAN's gap. The moduli are Hill's means at 0 K. The DFT code relaxes the crystal and each strained cell's atoms, and gives the stresses. Our own scripts combine them and fit the constants."}, "caution": "Some of these results are doubtful; see the notes after them.", "structure": {"cell": {"a": 5.019}, "sites": [["Pd", "4a", 0.367, 0.367, 0.367], ["Ga", "4a", 0.6612, 0.6612, 0.6612]], "relaxed_in": "B3LYP", "starting_structure": "a measured one from the Crystallography Open Database"}, "values": {"bulk_modulus_in_GPa": 97, "shear_modulus_in_GPa": 37, "Young's_modulus_in_GPa": 97}, "notes_on_the_results": {"notes": ["The DFT code strained the relaxed crystal in B3LYP. Its stresses are corrected for a coarse k-mesh by runs of r²SCAN. r²SCAN has next to no gap there, so that correction is rough. With unscreened exchange a metal's shear constants may be further off.", "Elastic constants in GPa (atoms relaxed under strains of about 2%): C₁₁ = 144, C₁₂ = 72.8, C₄₄ = 37.1.", "A polycrystal, by Hill's mean: bulk modulus 96.6 GPa, shear modulus 36.5 GPa, Young's modulus 97.3 GPa, Poisson's ratio 0.33.", "With 128 k-points on the coarse mesh in place of 125, the bulk and shear moduli are 95.3 and 40.2 GPa, and single strains' stiffnesses move by up to 14%.", "Held at the hybrid's lattice and not its own, and with its atoms relaxed, r²SCAN gives a bulk modulus of 87.0 GPa and a shear modulus of 42.7 GPa."], "on_the_method": {"caveats": ["With 128 k-points on the coarse mesh in place of 125, the bulk and shear moduli are 95.3 and 40.2 GPa, and single strains' stiffnesses move by up to 14%."]}}, "run_times": {"this_calculation": ["r²SCAN relaxation in a fixed cell for the elastic constants, 3 runs (8 atoms, 14×14×14 k-mesh): from 80 s (3 steps) to 6.3 min (4 steps) on 16 vCPUs, summing to 11 min.", "B3LYP relaxation in a fixed cell for the elastic constants, 2 runs (8 atoms, 5×5×5 k-mesh, 4 steps): 2.6 to 2.7 min each on 16 vCPUs (AMD EPYC).", "r²SCAN single point for the elastic constants, 4 runs (8 atoms): from 10 s (128 k-points) to 13 s (5×5×5 k-mesh) on 4 vCPUs (AMD EPYC), summing to 46 s.", "r²SCAN single point for the elastic constants, 2 runs (8 atoms, 14×14×14 k-mesh): 55 to 61 s each on 16 vCPUs (AMD EPYC).", "B3LYP single point for the elastic constants, 2 runs (8 atoms, 128 k-points): 44 to 54 s each on 16 vCPUs (AMD EPYC).", "Together these used 5.4 vCPU-hours."]}}